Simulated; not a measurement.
{"formula": "Li2ErSbS4", "space_group": "P2/m", "property": "effective masses", "method": {"name": "r²SCAN without spin–orbit coupling or phonons, as the bare bands' conductivity masses, averaged over each edge's carriers at 300 K", "program": "Our DFT code and BoltzTraP2 26.3.1", "known_error": "We have no test with 4f electrons in the core, and in our tests against HSE06 with spin–orbit coupling, r²SCAN's mean masses were 8% off for the electrons of 12 semiconductors and 13% off for the holes of nine, which were mostly too light."}, "notes": ["A carrier's mass is the harmonic mean over directions.", "The distance to the next band is the least at one k-point, among the states within 0.1 eV of the edge.", "Spin–orbit coupling on its heavy atoms can change the masses markedly.", "Real 4f levels, which are left out, can lie within the gap, and then take the place of a band edge.", "Coordinates of k are in the reciprocal axes of the conventional cell.", "The remaining notes are on the crystal's structure and ground state.", "Er is calculated as trivalent, with its 4f electrons held in the core, so their moment and levels are left out. Its PAW file is pslibrary's, regenerated with an added f projector that was set by agreement with VASP.", "The gap in r²SCAN is typically 20 to 30% too narrow, by our tests.", "The ground state's values with spin–orbit coupling are our DFT code's without it, plus the changes that VASP finds in r²SCAN, since our DFT code can't add it with our PAW files that hold 4f electrons in the core."], "structure": {"cell": {"a": 6.579, "b": 3.871, "c": 6.763, "beta": 110.09}, "sites": [["Li", "1a", 0, 0, 0], ["Li", "1f", 0, 0.5, 0.5], ["Er", "1e", 0.5, 0.5, 0], ["Sb", "1g", 0.5, 0, 0.5], ["S", "2m", 0.252, 0, 0.7519], ["S", "2n", 0.2474, 0.5, 0.244]], "relaxed_in": "r²SCAN", "starting_structure": "a calculated one from the Alexandria database"}, "values": {"electron_mass_mₑ": 0.44, "electron_masses_by_direction_mₑ": {"along b": 0.22, "along c": 0.46, "normal to the bc plane": 13}, "electron_density_of_states_mass_mₑ": 1.3, "effective_density_of_conduction_states_at_300_K_per_cm3": 3.9e+19, "conduction_bottom_at": "zone-boundary point k = (0.5, 0, 0)", "distance_to_the_next_conduction_band_eV": 0.18, "hole_mass_mₑ": 0.39, "hole_masses_by_direction_mₑ": {"at 13° from c": 0.19, "at 13° from the normal to the bc plane": 0.72, "along b": 0.98}, "hole_density_of_states_mass_mₑ": 0.5, "effective_density_of_valence_states_at_300_K_per_cm3": 8.9e+18, "valence_top_at": "zone-boundary point k = (0, 0.5, 0)", "distance_to_the_next_valence_band_eV": 1.55}, "ground_state": {"method": "r²SCAN", "program": "our DFT code", "energy_above_hull_meV_per_atom": 30, "magnetic_order_without_4f_moments": "none"}, "run_times": {"this_property": ["Our DFT code, r²SCAN single point with band energies, 2 runs (8 atoms, 54 k-points): 7 s (bands at 1 k-point) and 24 s (bands at 100 k-points) on 4 vCPUs.", "Our DFT code, r²SCAN single point with band energies, 4 runs (8 atoms, 54 k-points): from 5 s to 10 s (both of those: bands at 320 k-points) on 16 vCPUs (Intel Xeon), summing to 30 s.", "BoltzTraP2, band interpolation and Boltzmann transport (8 atoms, 3 bands, 605 irreducible k-points): 6 s on 4 vCPUs (AMD EPYC).", "Together these used 10 vCPU-minutes."]}}